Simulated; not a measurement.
{"series": "Water molecules in amorphous In–Ga oxides", "what_changes": "Ga's share of the cations, and the rate of cooling where the members' names differ in it", "about": "These values are gathered from the members' own records, and the series may have further members that aren't given here. A pair of members is compared in the methods that have both. The methods disagree on it if two put it in opposite orders, each by more than any stated margin, and it's otherwise too close to tell if one is within that margin. Signs are counted likewise. A percentage is null where the mean size is within the margin. Agreement between methods doesn't show that they're right.", "quantities": [{"quantity": "the mean over sites of the formation energy at charge 0, as two hydroxyls, in eV", "methods_and_checks": ["Plane-wave PAW DFT in our DFT code, in periodic amorphous cells of about 72 metal atoms that a learned potential quenched and r²SCAN relaxed. r²SCAN found the structures, and the hybrids are single points there. DD-PBE0 has 1/ε∞ of exact exchange, and HISS is a double range-separated hybrid. Each site is an O that was chosen beside its cell's widest void. \"HSE06, relaxed\" is no single point, but has each structure converged again in HSE06. At each charge DFT relaxed starting structures about the site. Where a first round of those gave a form of the wanted sort, with an even number of electrons, a learned potential proposed more. The lowest form of that sort was taken, which needn't be the lowest in the cell. Where hops were searched, it then settled, step by step, into any lower minimum that it reaches with its charge kept, either over less than 0.2 eV or, if that minimum is no hop away, by a way no higher than its lowest hop. The film wasn't annealed about it. Only the neutral molecule was searched, whole or split into two hydroxyls. For those, each H in turn was also tried on every O within 6 Å of the chosen one, so they needn't be neighbours. The first starts lay within about 3.5 Å of the chosen O, and were followed wherever they relaxed to. No dispersion correction was added, which would lower a molecule's energy in the film. Its turning and rattling are treated as harmonic vibrations, which is crude in a wide void. A formation energy counts from the free molecule at rest. A site that has no such form, as one that traps nothing, has no value. Two sites that lead to one form count once. The methods share their sites, so they can agree on a difference that is only the sites' scatter. At 30 sites of ten such defects in three compositions, r²SCAN's search was repeated with up to twice the starts and other random shakes. Of their 55 forms, 51 kept their energy within 0.05 eV. The other four differed by 0.3 to 0.5 eV (20 to 35% of r²SCAN's mean gap), two each way, so a search can miss a lower form. In cells four times as large, relaxed again in r²SCAN at the lower cutoff and with no new search, 55 formation energies moved by 0.13 eV, and 39 levels by 0.12 (root mean squares; both about 9% of that gap). Those of charged added O, of two holes and of two trapped electrons moved by up to 0.5. At the same structures, 16 r²SCAN levels differed in VASP by 0.04 eV, and 47 formation energies by 0.08 (root mean squares; 3 and 6% of that gap). No energy or level of this defect in an amorphous film was compared with a measurement, so those and their trends with composition are unchecked. In crystals, the enthalpies of making Zn(OH)₂, GaOOH and In(OH)₃ from their metals' oxides and water vapour were compared with measured ones, at 298 K and with r²SCAN's harmonic modes. HSE06's were 20% off (0.14 eV for each H₂O; a root mean square), within our bar of 0.2 eV, DD-PBE0's 19%, HISS's 18% and r²SCAN's 6%. HSE06's changes between metals were off by 97% of the measured changes (0.2 eV), which misses our bar of 50%, mostly as it binds GaOOH's water too weakly. The other hybrids' were about as far off, and r²SCAN's by 25%."], "members": [{"member": "In:Ga:Zn = 1:0:0, cooled at 30 K/ps", "note": "Over 6 of 7 sites, with a standard error of about 0.12.", "r²SCAN": -1.5, "HSE06": -1.14, "DD-PBE0": -1.15, "HISS": -1.29, "HSE06, relaxed": -1.14}, {"member": "In:Ga:Zn = 3:1:0, cooled at 10 K/ps", "note": "Over 8 of 8 sites, with a standard error of about 0.12.", "r²SCAN": -1.15, "HSE06": -0.86, "DD-PBE0": -0.89, "HISS": -1.08, "HSE06, relaxed": -0.87}, {"member": "In:Ga:Zn = 2:1:0, cooled at 10 K/ps", "note": "Over 8 of 8 sites, with a standard error of about 0.14.", "r²SCAN": -1.17, "HSE06": -0.86, "DD-PBE0": -0.89, "HISS": -1.02, "HSE06, relaxed": -0.84}, {"member": "In:Ga:Zn = 1:1:0, cooled at 10 K/ps", "note": "Over 8 of 8 sites, with a standard error of about 0.08.", "r²SCAN": -1.04, "HSE06": -0.7, "DD-PBE0": -0.74, "HISS": -0.85, "HSE06, relaxed": -0.7}, {"member": "In:Ga:Zn = 1:2:0, cooled at 10 K/ps", "note": "Over 8 of 8 sites, with a standard error of about 0.18.", "r²SCAN": -1.12, "HSE06": -0.77, "DD-PBE0": -0.81, "HISS": -0.87, "HSE06, relaxed": -0.78}, {"member": "In:Ga:Zn = 1:5:0, cooled at 10 K/ps", "note": "Over 8 of 8 sites, with a standard error of about 0.10.", "r²SCAN": -1.04, "HSE06": -0.69, "DD-PBE0": -0.73, "HISS": -0.78, "HSE06, relaxed": -0.69}, {"member": "In:Ga:Zn = 0:1:0, cooled at 10 K/ps", "note": "Over 8 of 8 sites, with a standard error of about 0.18.", "r²SCAN": -1.06, "HSE06": -0.76, "DD-PBE0": -0.84, "HISS": -0.95, "HSE06, relaxed": -0.76}], "agreement": {"margin": 0.26, "all methods": {"on_each_member's_sign": {"agree": 7, "disagree": 0}, "on_each_pair's_order": {"agree": 4, "disagree": 0, "too_close_to_tell": 17}}, "HSE06 against r²SCAN": {"on_each_member's_sign": {"agree": 7, "disagree": 0}, "on_each_pair's_order": {"agree": 6, "disagree": 0, "too_close_to_tell": 15}, "mean_difference": 0.329, "mean_absolute_difference_as_percent_of_the_mean_size": 28.5, "mean_absolute_difference_in_changes_between_members_as_percent_of_their_mean_size": null}, "DD-PBE0 against r²SCAN": {"on_each_member's_sign": {"agree": 7, "disagree": 0}, "on_each_pair's_order": {"agree": 4, "disagree": 0, "too_close_to_tell": 17}, "mean_difference": 0.29, "mean_absolute_difference_as_percent_of_the_mean_size": 25.1, "mean_absolute_difference_in_changes_between_members_as_percent_of_their_mean_size": null}, "HISS against r²SCAN": {"on_each_member's_sign": {"agree": 7, "disagree": 0}, "on_each_pair's_order": {"agree": 5, "disagree": 0, "too_close_to_tell": 16}, "mean_difference": 0.177, "mean_absolute_difference_as_percent_of_the_mean_size": 15.3, "mean_absolute_difference_in_changes_between_members_as_percent_of_their_mean_size": null}, "HSE06, relaxed against r²SCAN": {"on_each_member's_sign": {"agree": 7, "disagree": 0}, "on_each_pair's_order": {"agree": 6, "disagree": 0, "too_close_to_tell": 15}, "mean_difference": 0.329, "mean_absolute_difference_as_percent_of_the_mean_size": 28.5, "mean_absolute_difference_in_changes_between_members_as_percent_of_their_mean_size": null}}}, {"quantity": "the mean over sites of the formation energy at charge 0, as a whole molecule, in eV", "methods_and_checks": ["Plane-wave PAW DFT in our DFT code, in periodic amorphous cells of about 72 metal atoms that a learned potential quenched and r²SCAN relaxed. r²SCAN found the structures, and the hybrids are single points there. DD-PBE0 has 1/ε∞ of exact exchange, and HISS is a double range-separated hybrid. Each site is an O that was chosen beside its cell's widest void. \"HSE06, relaxed\" is no single point, but has each structure converged again in HSE06. At each charge DFT relaxed starting structures about the site. Where a first round of those gave a form of the wanted sort, with an even number of electrons, a learned potential proposed more. The lowest form of that sort was taken, which needn't be the lowest in the cell. Where hops were searched, it then settled, step by step, into any lower minimum that it reaches with its charge kept, either over less than 0.2 eV or, if that minimum is no hop away, by a way no higher than its lowest hop. The film wasn't annealed about it. Only the neutral molecule was searched, whole or split into two hydroxyls. For those, each H in turn was also tried on every O within 6 Å of the chosen one, so they needn't be neighbours. The first starts lay within about 3.5 Å of the chosen O, and were followed wherever they relaxed to. No dispersion correction was added, which would lower a molecule's energy in the film. Its turning and rattling are treated as harmonic vibrations, which is crude in a wide void. A formation energy counts from the free molecule at rest. A site that has no such form, as one that traps nothing, has no value. Two sites that lead to one form count once. The methods share their sites, so they can agree on a difference that is only the sites' scatter. At 30 sites of ten such defects in three compositions, r²SCAN's search was repeated with up to twice the starts and other random shakes. Of their 55 forms, 51 kept their energy within 0.05 eV. The other four differed by 0.3 to 0.5 eV (20 to 35% of r²SCAN's mean gap), two each way, so a search can miss a lower form. In cells four times as large, relaxed again in r²SCAN at the lower cutoff and with no new search, 55 formation energies moved by 0.13 eV, and 39 levels by 0.12 (root mean squares; both about 9% of that gap). Those of charged added O, of two holes and of two trapped electrons moved by up to 0.5. At the same structures, 16 r²SCAN levels differed in VASP by 0.04 eV, and 47 formation energies by 0.08 (root mean squares; 3 and 6% of that gap). No energy or level of this defect in an amorphous film was compared with a measurement, so those and their trends with composition are unchecked. In crystals, the enthalpies of making Zn(OH)₂, GaOOH and In(OH)₃ from their metals' oxides and water vapour were compared with measured ones, at 298 K and with r²SCAN's harmonic modes. HSE06's were 20% off (0.14 eV for each H₂O; a root mean square), within our bar of 0.2 eV, DD-PBE0's 19%, HISS's 18% and r²SCAN's 6%. HSE06's changes between metals were off by 97% of the measured changes (0.2 eV), which misses our bar of 50%, mostly as it binds GaOOH's water too weakly. The other hybrids' were about as far off, and r²SCAN's by 25%."], "members": [{"member": "In:Ga:Zn = 1:0:0, cooled at 30 K/ps", "note": "Over 7 of 7 sites, with a standard error of about 0.10.", "r²SCAN": -0.72, "HSE06": -0.46, "DD-PBE0": -0.47, "HISS": -0.64, "HSE06, relaxed": -0.46}, {"member": "In:Ga:Zn = 3:1:0, cooled at 10 K/ps", "note": "Over 8 of 8 sites, with a standard error of about 0.09.", "r²SCAN": -0.54, "HSE06": -0.22, "DD-PBE0": -0.24, "HISS": -0.35, "HSE06, relaxed": -0.22}, {"member": "In:Ga:Zn = 2:1:0, cooled at 10 K/ps", "note": "Over 8 of 8 sites, with a standard error of about 0.20.", "r²SCAN": -0.58, "HSE06": -0.25, "DD-PBE0": -0.27, "HISS": -0.35}, {"member": "In:Ga:Zn = 1:1:0, cooled at 10 K/ps", "note": "Over 8 of 8 sites, with a standard error of about 0.10.", "r²SCAN": -0.67, "HSE06": -0.35, "DD-PBE0": -0.37, "HISS": -0.45, "HSE06, relaxed": -0.35}, {"member": "In:Ga:Zn = 1:2:0, cooled at 10 K/ps", "note": "Over 7 of 8 sites, with a standard error of about 0.12.", "r²SCAN": -0.28, "HSE06": 0.04, "DD-PBE0": 0.0, "HISS": -0.07, "HSE06, relaxed": 0.04}, {"member": "In:Ga:Zn = 1:5:0, cooled at 10 K/ps", "note": "Over 8 of 8 sites, with a standard error of about 0.08.", "r²SCAN": -0.63, "HSE06": -0.31, "DD-PBE0": -0.35, "HISS": -0.4, "HSE06, relaxed": -0.31}, {"member": "In:Ga:Zn = 0:1:0, cooled at 10 K/ps", "note": "Over 8 of 8 sites, with a standard error of about 0.15.", "r²SCAN": -0.64, "HSE06": -0.34, "DD-PBE0": -0.37, "HISS": -0.42, "HSE06, relaxed": -0.33}], "agreement": {"margin": 0.28, "all methods": {"on_each_member's_sign": {"agree": 4, "disagree": 0, "too_close_to_tell": 3}, "on_each_pair's_order": {"agree": 4, "disagree": 0, "too_close_to_tell": 17}}, "HSE06 against r²SCAN": {"on_each_member's_sign": {"agree": 4, "disagree": 0, "too_close_to_tell": 3}, "on_each_pair's_order": {"agree": 5, "disagree": 0, "too_close_to_tell": 16}, "mean_difference": 0.31, "mean_absolute_difference_as_percent_of_the_mean_size": 53.4, "mean_absolute_difference_in_changes_between_members_as_percent_of_their_mean_size": null}, "DD-PBE0 against r²SCAN": {"on_each_member's_sign": {"agree": 4, "disagree": 0, "too_close_to_tell": 3}, "on_each_pair's_order": {"agree": 4, "disagree": 0, "too_close_to_tell": 17}, "mean_difference": 0.284, "mean_absolute_difference_as_percent_of_the_mean_size": 49.0, "mean_absolute_difference_in_changes_between_members_as_percent_of_their_mean_size": null}, "HISS against r²SCAN": {"on_each_member's_sign": {"agree": 6, "disagree": 0, "too_close_to_tell": 1}, "on_each_pair's_order": {"agree": 4, "disagree": 0, "too_close_to_tell": 17}, "mean_difference": 0.197, "mean_absolute_difference_as_percent_of_the_mean_size": 34.0, "mean_absolute_difference_in_changes_between_members_as_percent_of_their_mean_size": null}, "HSE06, relaxed against r²SCAN": {"on_each_member's_sign": {"agree": 4, "disagree": 0, "too_close_to_tell": 2}, "on_each_pair's_order": {"agree": 4, "disagree": 0, "too_close_to_tell": 11}, "mean_difference": 0.308, "mean_absolute_difference_as_percent_of_the_mean_size": 53.2, "mean_absolute_difference_in_changes_between_members_as_percent_of_their_mean_size": null}}}, {"quantity": "the mean over sites of the energy of the lowest two hydroxyls over the lowest whole molecule's, in eV", "methods_and_checks": ["Plane-wave PAW DFT in our DFT code, in periodic amorphous cells of about 72 metal atoms that a learned potential quenched and r²SCAN relaxed. r²SCAN found the structures, and the hybrids are single points there. DD-PBE0 has 1/ε∞ of exact exchange, and HISS is a double range-separated hybrid. Each site is an O that was chosen beside its cell's widest void. \"HSE06, relaxed\" is no single point, but has each structure converged again in HSE06. At each charge DFT relaxed starting structures about the site. Where a first round of those gave a form of the wanted sort, with an even number of electrons, a learned potential proposed more. The lowest form of that sort was taken, which needn't be the lowest in the cell. Where hops were searched, it then settled, step by step, into any lower minimum that it reaches with its charge kept, either over less than 0.2 eV or, if that minimum is no hop away, by a way no higher than its lowest hop. The film wasn't annealed about it. Only the neutral molecule was searched, whole or split into two hydroxyls. For those, each H in turn was also tried on every O within 6 Å of the chosen one, so they needn't be neighbours. The first starts lay within about 3.5 Å of the chosen O, and were followed wherever they relaxed to. No dispersion correction was added, which would lower a molecule's energy in the film. Its turning and rattling are treated as harmonic vibrations, which is crude in a wide void. A formation energy counts from the free molecule at rest. A site that has no such form, as one that traps nothing, has no value. Two sites that lead to one form count once. The methods share their sites, so they can agree on a difference that is only the sites' scatter. At 30 sites of ten such defects in three compositions, r²SCAN's search was repeated with up to twice the starts and other random shakes. Of their 55 forms, 51 kept their energy within 0.05 eV. The other four differed by 0.3 to 0.5 eV (20 to 35% of r²SCAN's mean gap), two each way, so a search can miss a lower form. In cells four times as large, relaxed again in r²SCAN at the lower cutoff and with no new search, 55 formation energies moved by 0.13 eV, and 39 levels by 0.12 (root mean squares; both about 9% of that gap). Those of charged added O, of two holes and of two trapped electrons moved by up to 0.5. At the same structures, 16 r²SCAN levels differed in VASP by 0.04 eV, and 47 formation energies by 0.08 (root mean squares; 3 and 6% of that gap). No energy or level of this defect in an amorphous film was compared with a measurement, so those and their trends with composition are unchecked. In crystals, the enthalpies of making Zn(OH)₂, GaOOH and In(OH)₃ from their metals' oxides and water vapour were compared with measured ones, at 298 K and with r²SCAN's harmonic modes. HSE06's were 20% off (0.14 eV for each H₂O; a root mean square), within our bar of 0.2 eV, DD-PBE0's 19%, HISS's 18% and r²SCAN's 6%. HSE06's changes between metals were off by 97% of the measured changes (0.2 eV), which misses our bar of 50%, mostly as it binds GaOOH's water too weakly. The other hybrids' were about as far off, and r²SCAN's by 25%."], "members": [{"member": "In:Ga:Zn = 1:0:0, cooled at 30 K/ps", "note": "Over 6 of 7 sites, with a standard error of about 0.13.", "r²SCAN": -0.68, "HSE06": -0.58, "DD-PBE0": -0.59, "HISS": -0.56, "HSE06, relaxed": -0.58}, {"member": "In:Ga:Zn = 3:1:0, cooled at 10 K/ps", "note": "Over 8 of 8 sites, with a standard error of about 0.15.", "r²SCAN": -0.61, "HSE06": -0.64, "DD-PBE0": -0.65, "HISS": -0.73, "HSE06, relaxed": -0.65}, {"member": "In:Ga:Zn = 2:1:0, cooled at 10 K/ps", "note": "Over 8 of 8 sites, with a standard error of about 0.14.", "r²SCAN": -0.58, "HSE06": -0.61, "DD-PBE0": -0.61, "HISS": -0.68}, {"member": "In:Ga:Zn = 1:1:0, cooled at 10 K/ps", "note": "Over 8 of 8 sites, with a standard error of about 0.08.", "r²SCAN": -0.37, "HSE06": -0.35, "DD-PBE0": -0.36, "HISS": -0.4, "HSE06, relaxed": -0.35}, {"member": "In:Ga:Zn = 1:2:0, cooled at 10 K/ps", "note": "Over 7 of 8 sites, with a standard error of about 0.19.", "r²SCAN": -0.82, "HSE06": -0.79, "DD-PBE0": -0.79, "HISS": -0.79, "HSE06, relaxed": -0.8}, {"member": "In:Ga:Zn = 1:5:0, cooled at 10 K/ps", "note": "Over 8 of 8 sites, with a standard error of about 0.09.", "r²SCAN": -0.41, "HSE06": -0.38, "DD-PBE0": -0.38, "HISS": -0.38, "HSE06, relaxed": -0.37}, {"member": "In:Ga:Zn = 0:1:0, cooled at 10 K/ps", "note": "Over 8 of 8 sites, with a standard error of about 0.12.", "r²SCAN": -0.42, "HSE06": -0.43, "DD-PBE0": -0.46, "HISS": -0.53, "HSE06, relaxed": -0.42}], "agreement": {"margin": 0.27, "all methods": {"on_each_member's_sign": {"agree": 7, "disagree": 0}, "on_each_pair's_order": {"agree": 2, "disagree": 0, "too_close_to_tell": 19}}, "HSE06 against r²SCAN": {"on_each_member's_sign": {"agree": 7, "disagree": 0}, "on_each_pair's_order": {"agree": 3, "disagree": 0, "too_close_to_tell": 18}, "mean_difference": 0.0157, "mean_absolute_difference_as_percent_of_the_mean_size": 6.4, "mean_absolute_difference_in_changes_between_members_as_percent_of_their_mean_size": null}, "DD-PBE0 against r²SCAN": {"on_each_member's_sign": {"agree": 7, "disagree": 0}, "on_each_pair's_order": {"agree": 3, "disagree": 0, "too_close_to_tell": 18}, "mean_difference": 0.00714, "mean_absolute_difference_as_percent_of_the_mean_size": 6.9, "mean_absolute_difference_in_changes_between_members_as_percent_of_their_mean_size": null}, "HISS against r²SCAN": {"on_each_member's_sign": {"agree": 7, "disagree": 0}, "on_each_pair's_order": {"agree": 2, "disagree": 0, "too_close_to_tell": 19}, "mean_difference": -0.0257, "mean_absolute_difference_as_percent_of_the_mean_size": 13.9, "mean_absolute_difference_in_changes_between_members_as_percent_of_their_mean_size": null}, "HSE06, relaxed against r²SCAN": {"on_each_member's_sign": {"agree": 6, "disagree": 0}, "on_each_pair's_order": {"agree": 3, "disagree": 0, "too_close_to_tell": 12}, "mean_difference": 0.0233, "mean_absolute_difference_as_percent_of_the_mean_size": 6.6, "mean_absolute_difference_in_changes_between_members_as_percent_of_their_mean_size": null}}}]}